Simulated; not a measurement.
{"formula": "Bi10O12(SeO4)3", "space_group": "C2", "property": "point defect", "of": {"defect": "N on O's site", "site": ["O", "4c", 0.1686, 0.7366, 0.9735]}, "method": {"name": "r²SCAN supercell at one k-point, searched from several starting structures in PBEsol, corrected for its size, and set against HSE06's band edges", "program": "VASP 6.6.1, with our DFT code for the band edges and the permittivity, and pydefect 0.10.1 for the correction", "known_error": "Twenty-four acceptors' levels were 0.26 eV from measured ones on average, and mostly too deep; formation energies were 0.5 eV off for Schottky and Frenkel pairs, nearly all in halides, and a like calculation of neutral oxygen vacancies was 0.8 eV off."}, "notes": ["Charges from +1 to −1 were calculated, in a supercell of 74 atoms whose images lie 10.2 Å apart. There, at one mean-value k-point, away from Γ, VASP relaxed eleven defect structures with PBEsol, and then, with r²SCAN, the best at each charge that the defect held. A relaxation stops, often at its first step in the second functional, once it is predicted to gain under 4 meV more in the first or 8 meV in the second, and that gain is counted. One that runs out of steps may have up to 50 meV left. The size correction (after Kumagai and Oba) uses a static permittivity of 20 to 44 by axis. Of three sites it is on the one that is lowest at a charge of −1, by 0.41 and 0.52 eV in PBEsol. Its other charges were started only there, and on another site its levels may differ. Of the 13 sites that O has, only three were calculated.", "The remaining notes are on the crystal's structure and ground state.", "With spin–orbit coupling a gap in r²SCAN is usually too narrow, so it needn't be nearer the real one than the gap without."], "caution": "Some of these results are doubtful; see the notes after them.", "values": {"host_band_gap_eV": 3.91, "stable_charges": [1, 0, -1], "transition_levels": [{"charges": "+1/0", "above_valence_band_eV": 1.11, "below_conduction_band_eV": 2.8}, {"charges": "0/-1", "above_valence_band_eV": 1.23, "below_conduction_band_eV": 2.68}], "formation_energy_with_fermi_level_at_valence_band_top_eV": {"+1": 3.61, "0": 4.71, "-1": 5.95}, "formation_energy_with_fermi_level_in_mid_gap_eV": 3.99, "growth_for_these_energies": {"chemical_potentials_from_elements_at_0_K_eV": {"N": -1.03, "O": -0.62}, "in_equilibrium_with": ["N₂ gas at 1000 K and 1 bar", "solid Bi₁₄O₂₀(SeO₄) (structure by analogy)", "solid Bi₂O₂(SeO₃) from the Materials Project"]}, "unpaired_electrons": {"+1": 0, "0": 1, "-1": 0}, "capture_of_a_carrier": {"charge_before": 0, "captures": "electron", "zero_phonon_line_eV": 2.68, "relaxation_energy_eV": 0.77, "mean_phonon_energy_meV": 58, "huang_rhys_factor": 13.2, "classical_barrier_to_nonradiative_capture_eV": 1.19, "emission_peak_if_radiative_eV": 1.91, "emission_width_at_300_K_eV": 0.55}}, "structure": {"cell": {"a": 23.791, "b": 5.706, "c": 8.502, "beta": 97}, "sites": [["Bi", "4c", 0.0347, 0, 0.3156], ["Bi", "4c", 0.077, 0.4985, 0.5877], ["Bi", "4c", 0.1463, 0.4959, 0.2398], ["Bi", "4c", 0.1933, 0.9236, 0.5443], ["Bi", "4c", 0.2412, 0.4961, 0.8152], ["Se", "2a", 0, 0.4875, 0], ["Se", "4c", 0.1304, 0.9728, 0.9177], ["O", "2b", 0, 0.2064, 0.5], ["O", "2b", 0, 0.7231, 0.5], ["O", "4c", 0.0201, 0.3278, 0.8553], ["O", "4c", 0.0526, 0.6543, 0.079], ["O", "4c", 0.0798, 0.9031, 0.7759], ["O", "4c", 0.1007, 0.274, 0.3942], ["O", "4c", 0.1077, 0.7578, 0.4154], ["O", "4c", 0.1127, 0.0972, 0.0794], ["O", "4c", 0.1686, 0.7366, 0.9735], ["O", "4c", 0.1739, 0.1518, 0.8371], ["O", "4c", 0.1771, 0.5726, 0.6336], ["O", "4c", 0.2207, 0.7593, 0.3395], ["O", "4c", 0.2235, 0.2758, 0.3129]], "relaxed_in": "r²SCAN", "starting_structure": "a guess, made by putting other elements into another crystal's structure, and relaxing or resizing it with learned potentials"}, "ground_state": {"method": "r²SCAN", "program": "our DFT code", "energy_above_hull_meV_per_atom": 0, "magnetic_order": "none"}, "notes_on_the_results": {"notes": ["Aligned by the mean electrostatic potential, HSE06's valence-band top lies 0.51 eV below r²SCAN's, and its conduction-band bottom 0.29 eV above r²SCAN's, whose gap is 3.10 eV with the supercell's settings. These values leave out spin–orbit coupling, which narrows the ground state's gap by 0.28 eV. Unless it is said below, a deep level stays put while those edges move, so its depth changes by that edge's shift.", "At a charge of −1, it has 1 Se at 1.70 Å, where O had 1 Se at 1.66 Å. At a charge of 0, with one unpaired electron and 43% of the atoms' spin on one N, it has 1 Se at 1.75 Å, where O had 1 Se at 1.66 Å, and lies 0.3 Å off the site. At a charge of +1, it has 1 Se at 1.78 Å and 1 Bi at 2.20 Å, where O had 1 Se at 1.66 Å, and lies 0.5 Å off the site.", "By these energies the crystal can't form from O₂ at 1000 K and 1 bar (−1.10 eV for O), so the growth that needs the least of that gas is taken, whether or not it is the best.", "At a charge of 0 the defect can capture an electron from the conduction-band bottom, which frees 2.68 eV. The atoms then move, by 3.3 amu^½ Å in mass-weighted distance, and give 0.77 eV to phonons, so the emission peaks at 1.91 eV. Of that relaxation, 0.30 eV is the correction for the cell's size, mostly for the ions' polarisation beyond it. The motion and its forces are only those within the cell. By the forces that set off that motion, the phonons' mean energy is 58 meV, and so the Huang–Rhys factor is 13. That makes the band 0.50 eV wide at half its height in the cold, and 0.55 eV at 300 K. The two states' parabolas cross 1.2 eV up, which is the classical barrier to capture without light. Any error in HSE06's gap passes into these energies. Stiff modes rule the phonons' mean energy, so the Huang–Rhys factor is a lower bound. The electron is taken from its band's edge, though by this method it first traps itself in this crystal, by 1.32 eV, which would lower the zero-phonon line by as much. In our tests in GaN, this method's emission peaks were 0.15 to 0.9 eV too low.", "The charge 0 is stable by only 0.06 eV, which is within this method's error, so it may not be stable at all. Only the nearest neighbours are listed, so longer bonds may be left out. In such a compound of Bi, HSE06's gap may be too wide as well as too narrow, and the levels' depths err with it. The edges' error also passes into the formation energies of charged states, and of those with a shallow or localised carrier.", "The remaining notes are on the crystal's structure and ground state.", "The ground state's band edges weren't searched for again with spin–orbit coupling, so its gap with that may be too wide.", "Without spin–orbit coupling, a wide gap in r²SCAN of an oxide of Bi is typically within about 10% of the measured edge of absorption."]}, "run_times": {"this_property": ["Our DFT code, r²SCAN single point, 2 runs (37 atoms): 15 s (25 k-points) and 37 s (80 k-points) on 16 vCPUs (AMD EPYC).", "Our DFT code, HSE06 single point with band energies (37 atoms, 15 k-points, bands at 6 k-points): 19 min on 16 vCPUs (Intel Xeon).", "Our DFT code, r²SCAN single point with band energies (37 atoms, 36 k-points, bands at 4 k-points): 30 s on 16 vCPUs (Intel Xeon).", "Our DFT code, r²SCAN DFPT Γ-point phonons, permittivity and Born charges with their ground state (37 atoms, 25 k-points, further k-points of its own for the field's response): 4.6 min on 16 vCPUs (AMD EPYC).", "Our DFT code, r²SCAN DFPT Γ-point phonons with their ground state (37 atoms, 80 k-points): 14 min on 16 vCPUs (AMD EPYC).", "pydefect, finite-size charge corrections, 19 runs: 2 to 3 s each on 4 vCPUs (Intel Xeon), summing to 42 s.", "Its runs, timed or not, include those on the perfect crystal, and any on an element, but not those behind its hull of competing phases."]}}